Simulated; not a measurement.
{"formula": "Ag2PdBr4", "space_group": "Cmce", "property": "refractive index and optical absorption", "method": {"name": "r²SCAN+rVV10 by independent particles, moved to HSE06's gap, without excitons, local fields, phonons or spin–orbit coupling", "program": "dft", "known_error": "In our tests on 54 crystals with direct gaps over 1.2 eV, it missed the refractive index measured below the gap by 3% on average, while Abbe numbers were about a quarter too high, and absorption near the edge was often only half the measured."}, "notes": ["The onsets share the error of HSE06's gap. In our tests on nine compounds of Pd, Pt or Ir without moments, none an oxide, fluoride or chloride, HSE06 missed the measured gap by 0.3 eV on average, either way.", "Coordinates of k are in the reciprocal axes of the conventional cell.", "The remaining notes are on the crystal's structure and ground state.", "r²SCAN+rVV10 puts Cu's and Ag's filled d levels too high, so such a compound's gap is typically 1 to 2 eV too narrow, and can close."], "caution": "Some of these results are doubtful; see the notes after them.", "values": {"refractive_index_at_long_wavelengths": 2.42, "electronic_permittivity": 5.87, "refractive_index_at_589_nm": 2.88, "refractive_index_at_589_nm_by_polarisation": {"along a": 2.68, "along b": 2.93, "along c": 3.01}, "birefringence_at_long_wavelengths": 0.055, "birefringence_at_589_nm": 0.333, "abbe_number": null, "onset_of_direct_absorption_at_1_per_μm_eV": 1.9, "onset_above_band_gap_eV": 0.25, "onset_of_direct_absorption_at_10_per_μm_eV": 2.57, "direct_absorption_at_589_nm_per_μm": 3.5, "efficiency_of_an_ideal_solar_cell_0.5_μm_thick_by_direct_absorption_percent": 20.9}, "structure": {"cell": {"a": 10.715, "b": 8.251, "c": 8.186}, "sites": [["Ag", "8e", 0.25, 0.232, 0.25], ["Pd", "4a", 0, 0, 0], ["Br", "8d", 0.2298, 0, 0], ["Br", "8f", 0, 0.2013, 0.7783]], "relaxed_in": "r²SCAN+rVV10", "starting_structure": "a calculated one from the Open Quantum Materials Database"}, "ground_state": {"method": "r²SCAN+rVV10", "program": "dft", "energy_above_hull_meV_per_atom": 15, "magnetic_order": "none"}, "notes_on_the_results": {"notes": ["Every transition is moved up by 0.94 eV, which makes the least direct gap 1.82 eV, as in HSE06. The band gap in HSE06 is 1.65 eV, and without phonons nothing is absorbed between the two.", "The transition across r²SCAN+rVV10's least direct gap, at a point near k = (1, 0.2, 0.2), is forbidden or nearly so: its Kane energy 2|p|²/m is under 0.01 eV. No transition at that point up to 3.0 eV higher has a mean Kane energy of 1 eV.", "Some polarisation reaches 1 per μm at 1.84 eV, and at 2.05 eV all of them do, a spread of 0.22 eV. By axis, it is first reached at 1.84 eV along a, 2.05 eV along b and 2.05 eV along c.", "Up to 9 eV, the mean ε₂, smoothed by 0.1 eV, has peaks of 11 at 2.8 eV, 3.1 at 4.2 eV and 5.4 at 6.2 eV.", "Light of 589 nm lies above the direct gap, so the index there is the real part of a complex one, which we haven't tested and which can change fast with the wavelength. The mean index rises by 0.8285 from 656 to 486 nm, for an Abbe number of 2.3, which doesn't count, since the crystal absorbs at or near those wavelengths.", "Sunlight (AM1.5G) offers 24.0 mA/cm² above the band gap of 1.65 eV, of which a film 500 nm thick on a mirror, with no reflection at its front, absorbs 16.9 by direct transitions. With only the radiative loss of a perfect absorber with that gap, a film's efficiency would be 20.9%. That is as uncertain as the absorption near the edge.", "The shift exceeds the gap that it corrects, so the strength of the absorption near the edge is uncertain."]}, "run_times": {"this_property": ["HSE06 single point with band energies (14 atoms, 48 k-points, bands at 10 k-points): 59 s on 16 vCPUs (Intel Xeon).", "r²SCAN+rVV10 single point with independent-particle optics (14 atoms, 108 k-points, 160 bands, k·p interpolation between the k-points): 2.6 min on 4 vCPUs (Intel Xeon).", "r²SCAN+rVV10 single point with independent-particle optics (14 atoms, 108 k-points, 1 k-point for the optics, 32 empty bands): 58 s on 4 vCPUs (Intel Xeon).", "Together these used 30 vCPU-minutes."]}}